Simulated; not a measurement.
{"property": "adsorption energy", "adsorbate": "HBr", "adsorbate_name": "hydrogen bromide", "adsorbate_formula": "HBr", "surface": "bare TaC(100)", "series": ["Adsorption of the hydrogen halides on bare TaC(100), changing the halogen", "Adsorption of HBr on the bare (100) faces of cubic nitrides and carbides, changing the compound"], "definition": "The energy of the slab with one adsorbate, less those of the relaxed clean slab and the free adsorbate, so that a negative one means binding. It has no zero-point, thermal or spin–orbit term.", "method": "Plane-wave PAW DFT, with a dipole correction and Gaussian smearing of 0.2 eV, extrapolated to none. r²SCAN+rVV10 relaxed the slabs at a cutoff of 570 eV with a shifted 3×3 mesh, and their energies are single points with a shifted 4×4 mesh. rev-vdW-DF2, vdW-DF2 and RPBE each relaxed the lowest structure and its references again, with no search of its own (so a looser form may be lower in it) and with the slab scaled to its own lattice, at 510 eV (570 for vdW-DF2). The free adsorbate is in a box, at Γ with 0.01 eV of smearing. The DFT code's cutoffs are the middle of a smooth edge, and its single points have its search for lower electronic states. The slab's runs have no spin.", "slab": "The slab was cut from the bulk crystal, with 4 atomic layers. The lowest 2 are held at the bulk's places. Its cell has 52 Ta and 52 C, and one adsorbate on one side, which is 0.78 per nm².", "search": "The learned potential PET-MAD with D3 and another learned potential proposed poses from 208 starts and 24 further moves. DFT took a few steps in 21 trials, and went on to relax 13. The search was for the whole molecule, and didn't look for its reactions, whose products may lie much lower. Starts were put in contact, so a barrier may lie between the gas and a structure here.", "known_errors": "Against 5 measured energies of small molecules on RuO₂, IrO₂ and TiN, r²SCAN+rVV10 failed our check. It missed them by 0.47 eV on average (41% of their mean), mostly binding too strongly. The other methods' errors in the energies were 31% in rev-vdW-DF2, 17% in vdW-DF2 and 36% in RPBE. None of those adsorbates split or took the slab's atoms. Against the RPA on its own structures, on Cu, Ru, Mo and TiN, r²SCAN+rVV10 bound molecules more strongly by 0.42 eV on average (44%, in 38 cases), and atoms and radicals by 0.45 eV (12%, in 17). rev-vdW-DF2 did so by 21% and 13%. In 70 random cases, two searches that were at least as thorough as this one differed by over 0.05 eV in five (by up to 1.2 eV, or about 50%), and in a sixth only one of them found a minimum with the molecule whole. So a lower structure is missed in a few per cent or more. In 25 cases, 1.3 to 2 times the area moved the energy by 0.02 eV on average (1%), and 0.19 at most. On ten metallic faces two more held layers moved CO's and O's energies by 0.06 eV on average (2%), and by 0.13 at most.", "outcome": "No start stayed whole when DFT relaxed it, even one that began with no bond to the surface, so there is no value for the whole adsorbate. The rest is for the lowest product of those starts or of the same at other sites, which needn't be the lowest that there is.", "energy_of_that_product_eV": {"r²SCAN+rVV10": -1.95, "rev-vdW-DF2": -1.67, "vdW-DF2": -1.85, "RPBE": -1.25}, "agreement": "The 4 functionals agree on the sign. They span 0.70 eV, or 36% of r²SCAN+rVV10's value.", "in_r²SCAN+rVV10": {"geometry": {"about": "A bond here is a distance within 0.4 Å of the sum of two covalent radii, or 0.3 Å with H.", "binding": "It is split into Br (bonded to the surface's Ta) and H (bonded to the surface's Ta). Within the adsorbate 1 Br–H bond opened.", "bonds_to_the_surface": {"adsorbate Br to surface Ta (which had 5 C among its neighbours)": {"ang": [2.57], "bond_index_ICOBI": [0.72]}, "adsorbate H to surface Ta (which had 5 C among its neighbours)": {"ang": [1.81], "bond_index_ICOBI": [0.68]}}, "height_of_its_lowest_Br_over_the_outermost_C_and_Ta_ang": 2.68, "largest_move_in_the_slab_but_for_H_ang": {"Ta": 0.21}, "shortest_distance_to_its_periodic_images_ang": 7.06}, "rVV10's_term_within_the_whole_eV": -0.17, "bader_charges_e": {"net_on_the_adsorbate's_atoms": -1.09, "at_its_closest_bonds_before_and_after": {"adsorbate Br": [-0.13, -0.62], "adsorbate H": [0.13, -0.47], "surface Ta (which had 5 C among its neighbours)": [1.98, 2.15]}}, "dipole_of_the_free_adsorbate_debye": 0.83, "work_function_clean_and_covered_eV": [3.62, 4.51], "d_band_centre_of_the_clean_site_from_the_fermi_level_eV": {"Ta": 0.38}, "other_relaxed_structures": [{"binding": "It is split into Br (bonded to the surface's Ta) and H (bonded to the surface's C). Within the adsorbate 1 Br–H bond opened.", "energy_from_the_same_zero_eV": -1.53}], "structure": {"about": "In Å, from the slab's nearest atom, with z along the outward normal.", "cell_ang": [[11.354, 0.0, 0.0], [0.0, 11.354, 0.0], [0.0, 0.0, 24.0]], "adsorbate": ["Br 0.87 -4.39 2.59", "H 0.00 -0.01 1.81"], "nearest_atoms_of_the_slab": ["Ta 0.00 0.00 0.00", "Ta 0.87 -4.37 0.02", "C -2.20 -0.44 -0.02", "C 2.19 0.43 -0.02", "C -0.44 2.19 -0.03", "C 0.44 -2.19 -0.05", "C 1.31 -6.57 -0.05", "C -1.32 -4.81 -0.05", "C 3.07 -3.93 -0.05", "Ta -1.76 -2.62 -0.18", "Ta 2.63 -1.75 -0.18", "Ta -2.62 1.74 -0.18", "Ta 1.75 2.62 -0.19"]}}, "as_the_other_functionals_relaxed_it": {"rev-vdW-DF2": {"lattice_longer_by_percent": 0.2, "bond_from_its_Br_to_Ta_ang": 2.58}, "vdW-DF2": {"lattice_longer_by_percent": 2.3, "bond_from_its_Br_to_Ta_ang": 2.63}, "RPBE": {"lattice_longer_by_percent": 0.9, "bond_from_its_Br_to_Ta_ang": 2.61}}, "orbital_levels_from_the_vacuum_eV": {"about": "An empty level within 1.2 eV of the vacuum is left out.", "r²SCAN+rVV10": {"free_adsorbate": {"highest_filled": -7.74}}}, "runs_below": "They are those on the slab with its adsorbate, and any that ran out of memory. The references' had like inputs, and are left out with their warnings. The first steps were stopped after six on purpose, which the DFT code can call a failure.", "run_times": ["run in the DFT code that needed more memory, 22 runs: 173 to 903 s each on 8 vCPUs (AMD EPYC, Intel Xeon).", "relaxations with a learned potential, and not DFT (106 atoms): 27 s on one shared H100.", "search for poses with the learned potential PET-MAD-S 1.6.0 and D3 (106 atoms): 569 s on 16 vCPUs (AMD EPYC).", "r²SCAN+rVV10 first steps from several poses in the DFT code, 6 runs (106 atoms): 594 to 4,982 s each on 16 vCPUs (AMD EPYC, Intel Xeon).", "r²SCAN+rVV10 relaxation, 12 runs (106 atoms): 417 to 1,804 s each on 16 vCPUs (AMD EPYC, Intel Xeon).", "run in the DFT code that needed more memory, 2 runs: 706 to 716 s each on 16 vCPUs (AMD EPYC, Intel Xeon).", "r²SCAN+rVV10 single point (106 atoms): 556 s on 32 vCPUs (AMD EPYC).", "r²SCAN+rVV10 single point (106 atoms): 569 s on 16 vCPUs (Intel Xeon).", "rev-vdW-DF2 relaxation (106 atoms): 507 s on 16 vCPUs (Intel Xeon).", "rev-vdW-DF2 single point (106 atoms): 370 s on 16 vCPUs (Intel Xeon).", "vdW-DF2 relaxation (106 atoms): 1,161 s on 16 vCPUs (Intel Xeon).", "vdW-DF2 single point (106 atoms): 252 s on 16 vCPUs (Intel Xeon).", "RPBE relaxation (106 atoms): 606 s on 8 vCPUs (Intel Xeon).", "RPBE single point (106 atoms): 146 s on 16 vCPUs (AMD EPYC)."]}